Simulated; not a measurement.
{"formula": "Sr5Sn2As6", "space_group": "Pbam", "property": "band gap under pressure", "method": {"name": "r²SCAN+rVV10, from cells of slightly less and more volume with the shape and atoms relaxed, at 0 K", "program": "dft", "known_error": "In our tests of r²SCAN on nine mostly stiff crystals without moments, the gap's dE/d ln V was on average 1.0 eV from the measured one and its dE/dP 7 meV per GPa, though a soft crystal's error per GPa can be many times that."}, "notes": ["The slopes leave out spin–orbit coupling, which can change them."], "caution": "The crystal's structure or ground state is in some doubt; see the notes after the results.", "structure": {"cell": {"a": 12.466, "b": 14.123, "c": 4.248}, "sites": [["Sr", "2a", 0, 0, 0], ["Sr", "4g", 0.1213, 0.2417, 0], ["Sr", "4g", 0.1293, 0.5681, 0], ["Sn", "4h", 0.2143, 0.8955, 0.5], ["As", "4g", 0.1315, 0.8039, 0], ["As", "4h", 0.0768, 0.397, 0.5], ["As", "4h", 0.1702, 0.0774, 0.5]], "relaxed_in": "r²SCAN+rVV10", "starting_structure": "a measured one from the Crystallography Open Database"}, "values": {"gap_slope_with_pressure_meV_per_GPa": 29.1, "gap_slope_with_log_volume_eV": -1.31, "least_direct_gap_slope_with_log_volume_eV": -1.35, "hydrostatic_bulk_modulus_GPa": 45.0}, "ground_state": {"method": "r²SCAN+rVV10", "program": "dft", "energy_above_hull_meV_per_atom": 0, "band_gap_eV": 0.39, "band_gap_with_spin_orbit_eV": 0.38, "magnetic_order": "none"}, "notes_on_the_results": {"notes": ["With 1% less and more volume (steps of 0.01 in ln V), and the shape and atoms relaxed, the pressure changes by +0.46 and −0.44 GPa, which is a bulk modulus of 45.0 GPa. Each 1% of volume changes a by 0.36%, b by 0.32% and c by 0.32%.", "The r²SCAN+rVV10 gap changes by +13 meV when squeezed and by −13 meV when stretched, so dE/d ln V is −1.31 eV and dE/dP is 29.1 meV per GPa.", "The least direct gap changes by +13 meV when squeezed and by −14 meV when stretched, so its dE/d ln V is −1.35 eV and its dE/dP is 30.1 meV per GPa.", "The remaining notes are on the crystal's structure and ground state.", "In r²SCAN+rVV10, a gap as narrow as this crystal's is often half the real one, or less."]}, "run_times": {"this_property": ["r²SCAN+rVV10 relaxation in a fixed cell, 6 runs (26 atoms, 81 k-points): from 26 s (1 step) to 75 s (5 steps) on 16 vCPUs (AMD EPYC), summing to 4.4 min.", "r²SCAN+rVV10 single point with band energies, 3 runs (26 atoms, 32 k-points, bands at 22 k-points): 27 to 30 s each on 16 vCPUs (AMD EPYC), summing to 85 s.", "Together these used 94 vCPU-minutes."]}}